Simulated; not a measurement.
{"formula": "Cu12Al3Ge", "space_group": "P4/mmm", "property": "electric field gradients and quadrupole couplings", "method": {"name": "r²SCAN", "program": "dft", "known_error": "In our tests on 74 crystals, 83 quadrupole couplings of various elements lay typically 10% from the measured ones, and within 25% four times in five, though small ones can be far off."}, "notes": ["The gradients are for atoms at rest. Vzz is the tensor's principal value of largest size. A coupling is the size of eQVzz/h, for the isotope's tabulated quadrupole moment Q (Stone, IAEA, INDC(NDS)-0833, 2021). A site's number counts its element's sites in the structure's order."], "caution": "Some of these results are doubtful; see the notes after them.", "structure": {"cell": {"a": 3.648, "c": 14.589}, "sites": [["Cu", "1a", 0, 0, 0], ["Cu", "1b", 0, 0, 0.5], ["Cu", "2g", 0, 0, 0.2503], ["Cu", "4i", 0, 0.5, 0.1247], ["Cu", "4i", 0, 0.5, 0.3742], ["Al", "1c", 0.5, 0.5, 0], ["Al", "2h", 0.5, 0.5, 0.2489], ["Ge", "1d", 0.5, 0.5, 0.5]], "relaxed_in": "r²SCAN", "starting_structure": "a calculated one from the Alexandria database"}, "values": {"sites": {"Cu1": {"Vzz_1e21_V_per_m2": -2.5, "asymmetry": 0.0, "Vzz_axis": "along c", "isotope": "63Cu", "quadrupole_coupling_size_MHz": 13.3, "highest_NQR_line_MHz": 6.64}, "Cu2": {"Vzz_1e21_V_per_m2": -2.8, "asymmetry": 0.0, "Vzz_axis": "along c", "isotope": "63Cu", "quadrupole_coupling_size_MHz": 14.9, "highest_NQR_line_MHz": 7.45}, "Cu3": {"Vzz_1e21_V_per_m2": -2.71, "asymmetry": 0.0, "Vzz_axis": "along c", "isotope": "63Cu", "quadrupole_coupling_size_MHz": 14.4, "highest_NQR_line_MHz": 7.21}, "Cu4": {"Vzz_1e21_V_per_m2": -2.33, "asymmetry": 0.04, "Vzz_axis": "at right angles to c", "isotope": "63Cu", "quadrupole_coupling_size_MHz": 12.4, "highest_NQR_line_MHz": 6.2}, "Cu5": {"Vzz_1e21_V_per_m2": -3.06, "asymmetry": 0.13, "Vzz_axis": "at right angles to c", "isotope": "63Cu", "quadrupole_coupling_size_MHz": 16.3, "highest_NQR_line_MHz": 8.17}, "Al1": {"Vzz_1e21_V_per_m2": -0.08, "asymmetry": 0.0, "isotope": "27Al", "quadrupole_coupling_size_MHz": 0.268, "highest_NQR_line_MHz": 0.081}, "Al2": {"Vzz_1e21_V_per_m2": 0.02}, "Ge": {"Vzz_1e21_V_per_m2": null}}}, "ground_state": {"method": "r²SCAN", "program": "dft", "energy_above_hull_meV_per_atom": 20, "magnetic_order": "none"}, "notes_on_the_results": {"notes": ["In 10²¹ V/m², Vzz comes out as +0.74 (asymmetry 0.00) at Ge. That isn't given as a value, since it changes much with the k-points.", "At Cu4, a coarser mesh of k-points changes the gradient by 8%.", "At Cu5, a coarser mesh of k-points changes the gradient by 5%.", "By Löwdin's projections, Cu2's d orbitals hold 9.74 electrons, and dxy + dx²−y² − (dxz + dyz)/2 − dz² is −0.05, with z along the axis of Vzz; Cu3's d orbitals hold 9.75 electrons, and dxy + dx²−y² − (dxz + dyz)/2 − dz² is −0.04, with z along the axis of Vzz; Cu5's d orbitals hold 9.75 electrons, and dxy + dx²−y² − (dxz + dyz)/2 − dz² is −0.05, with z along the axis of Vzz. These counts move charge from anions to cations, so they compare only between sites with like neighbours, and to about 0.03 electron. A positive imbalance makes Vzz more positive, but uneven p orbitals, which aren't counted, often outweigh it.", "At Al1 and Al2, a coarser mesh of k-points may change the gradient by up to a quarter, or by 0.04 × 10²¹ V/m² where it is small.", "At Al2 the asymmetry comes out as 0.00, and 27Al's coupling and highest NQR line as 0.064 and 0.019 MHz. Only Vzz is given as a value, and it shows only that the gradient is near zero, since in a metal so small a one may be mostly the k-mesh's noise."]}, "run_times": {"this_property": ["r²SCAN single point with electric field gradients (16 atoms, 972 k-points): 11 s on 16 vCPUs (AMD EPYC).", "r²SCAN single point with electric field gradients (16 atoms, 484 k-points): 30 s on 4 vCPUs (AMD EPYC).", "r²SCAN single point (16 atoms, 1,176 k-points): 27 s on 16 vCPUs (Intel Xeon).", "Together these used 12 vCPU-minutes."]}}